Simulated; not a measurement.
{"series": "on amorphous InGaZnO₄ with 6.9 OH per nm²: first GaL₃ binds at O–H and loses L as HL; and in this step H₂O replaces the grafted group's L with OH, releasing HL", "what_changes": "the ligand L", "about": "These values are gathered from the members' own records, and the series may have further members that aren't given here. A pair of members is compared in the methods that have both. The methods disagree on it if two put it in opposite orders, each by more than any stated margin, and it's otherwise too close to tell if one is within that margin. Signs are counted likewise. A percentage is null where the mean size is within the margin. Agreement between methods doesn't show that they're right.", "quantities": [{"quantity": "the barrier from the lowest earlier minimum on the surface to the saddle, in eV", "methods_and_checks": ["Plane-wave PAW DFT on slabs in the DFT code, with no zero-point terms. A learned potential proposed the structures, r²SCAN+rVV10 converged them, and any other method is a single point on those. This sort of step missed our check against measurements. Against 4 measured apparent activation energies, of silanes with silica's OH and of water with Al–CH₃, with zero-point terms added, r²SCAN+rVV10 was off by 0.27 eV on average (31% of their mean size), and too low in 2. On the same structures the error was 0.26 eV (30%) in HSE06-D3(BJ), 0.28 eV (33%) in rev-vdW-DF2, 0.48 eV (56%) in RPBE. Of 5 differences over 0.3 eV between those cases, r²SCAN+rVV10 had the right sign in 3, and was off by 0.45 eV (55%) on average. One reference was measured in supercritical CO₂, and one is our slope through two measured rates. No barrier of a metal precursor, or on a nitride, was checked. As a rough test of energies, one molecule's ligand exchanges in r²SCAN+rVV10 released this share of a whole cycle's measured heat, which includes the film's condensation: 72% for Al₂O₃. RPBE has no dispersion term, so can put a state that dispersion binds, as it does a large adsorbed molecule, far too high. The methods' agreement is therefore also counted without it."], "members": [{"member": "Et", "note": "Its own record lists a doubt. It lies at whichever site of one amorphous patch its own search chose, so a difference from another member can be that of their sites.", "r²SCAN+rVV10": 1.25, "HSE06-D3(BJ)": 1.35, "rev-vdW-DF2": 1.2, "RPBE": 1.17, "ωB97M-V": 1.46}, {"member": "Me", "note": "Its own record lists a doubt. It counts from the gas bound at another site. It lies at whichever site of one amorphous patch its own search chose, so a difference from another member can be that of their sites.", "r²SCAN+rVV10": 1.43, "HSE06-D3(BJ)": 1.48, "rev-vdW-DF2": 1.39, "RPBE": 1.32, "ωB97M-V": 1.61}, {"member": "NMe₂", "note": "Its own record lists a doubt. It lies at whichever site of one amorphous patch its own search chose, so a difference from another member can be that of their sites.", "r²SCAN+rVV10": 0.68, "HSE06-D3(BJ)": 0.77, "rev-vdW-DF2": 0.68, "RPBE": 0.56, "ωB97M-V": 0.79}], "agreement": {"margin": 0.03, "all methods but RPBE": {"on_each_member's_sign": {"agree": 3, "disagree": 0}, "on_each_pair's_order": {"agree": 3, "disagree": 0}}, "all methods": {"on_each_member's_sign": {"agree": 3, "disagree": 0}, "on_each_pair's_order": {"agree": 3, "disagree": 0}}, "HSE06-D3(BJ) against r²SCAN+rVV10": {"on_each_member's_sign": {"agree": 3, "disagree": 0}, "on_each_pair's_order": {"agree": 3, "disagree": 0}, "mean_difference": 0.08, "mean_absolute_difference_as_percent_of_the_mean_size": 7.1, "mean_absolute_difference_in_changes_between_members_as_percent_of_their_mean_size": 6.7}, "rev-vdW-DF2 against r²SCAN+rVV10": {"on_each_member's_sign": {"agree": 3, "disagree": 0}, "on_each_pair's_order": {"agree": 3, "disagree": 0}, "mean_difference": -0.03, "mean_absolute_difference_as_percent_of_the_mean_size": 2.7, "mean_absolute_difference_in_changes_between_members_as_percent_of_their_mean_size": 6.7}, "ωB97M-V against r²SCAN+rVV10": {"on_each_member's_sign": {"agree": 3, "disagree": 0}, "on_each_pair's_order": {"agree": 3, "disagree": 0}, "mean_difference": 0.167, "mean_absolute_difference_as_percent_of_the_mean_size": 14.9, "mean_absolute_difference_in_changes_between_members_as_percent_of_their_mean_size": 13.3}, "RPBE against r²SCAN+rVV10": {"on_each_member's_sign": {"agree": 3, "disagree": 0}, "on_each_pair's_order": {"agree": 3, "disagree": 0}, "mean_difference": -0.103, "mean_absolute_difference_as_percent_of_the_mean_size": 9.2, "mean_absolute_difference_in_changes_between_members_as_percent_of_their_mean_size": 5.3}}}, {"quantity": "the largest rise on the whole way from the reactants to the products, any desorption included, in eV", "methods_and_checks": ["Plane-wave PAW DFT on slabs in the DFT code, with no zero-point terms. A learned potential proposed the structures, r²SCAN+rVV10 converged them, and any other method is a single point on those. This sort of step missed our check against measurements. Against 4 measured apparent activation energies, of silanes with silica's OH and of water with Al–CH₃, with zero-point terms added, r²SCAN+rVV10 was off by 0.27 eV on average (31% of their mean size), and too low in 2. On the same structures the error was 0.26 eV (30%) in HSE06-D3(BJ), 0.28 eV (33%) in rev-vdW-DF2, 0.48 eV (56%) in RPBE. Of 5 differences over 0.3 eV between those cases, r²SCAN+rVV10 had the right sign in 3, and was off by 0.45 eV (55%) on average. One reference was measured in supercritical CO₂, and one is our slope through two measured rates. No barrier of a metal precursor, or on a nitride, was checked. As a rough test of energies, one molecule's ligand exchanges in r²SCAN+rVV10 released this share of a whole cycle's measured heat, which includes the film's condensation: 72% for Al₂O₃. RPBE has no dispersion term, so can put a state that dispersion binds, as it does a large adsorbed molecule, far too high. The methods' agreement is therefore also counted without it."], "members": [{"member": "Et", "note": "Its own record lists a doubt. It lies at whichever site of one amorphous patch its own search chose, so a difference from another member can be that of their sites.", "r²SCAN+rVV10": 1.25, "HSE06-D3(BJ)": 1.35, "rev-vdW-DF2": 1.2, "RPBE": 1.17, "ωB97M-V": 1.46}, {"member": "Me", "note": "Its own record lists a doubt. It counts from the gas bound at another site. It lies at whichever site of one amorphous patch its own search chose, so a difference from another member can be that of their sites.", "r²SCAN+rVV10": 1.43, "HSE06-D3(BJ)": 1.48, "rev-vdW-DF2": 1.39, "RPBE": 1.32, "ωB97M-V": 1.61}, {"member": "NMe₂", "note": "Its own record lists a doubt. It lies at whichever site of one amorphous patch its own search chose, so a difference from another member can be that of their sites.", "r²SCAN+rVV10": 0.68, "HSE06-D3(BJ)": 0.77, "rev-vdW-DF2": 0.68, "RPBE": 0.56, "ωB97M-V": 0.79}], "agreement": {"margin": 0.03, "all methods but RPBE": {"on_each_member's_sign": {"agree": 3, "disagree": 0}, "on_each_pair's_order": {"agree": 3, "disagree": 0}}, "all methods": {"on_each_member's_sign": {"agree": 3, "disagree": 0}, "on_each_pair's_order": {"agree": 3, "disagree": 0}}, "HSE06-D3(BJ) against r²SCAN+rVV10": {"on_each_member's_sign": {"agree": 3, "disagree": 0}, "on_each_pair's_order": {"agree": 3, "disagree": 0}, "mean_difference": 0.08, "mean_absolute_difference_as_percent_of_the_mean_size": 7.1, "mean_absolute_difference_in_changes_between_members_as_percent_of_their_mean_size": 6.7}, "rev-vdW-DF2 against r²SCAN+rVV10": {"on_each_member's_sign": {"agree": 3, "disagree": 0}, "on_each_pair's_order": {"agree": 3, "disagree": 0}, "mean_difference": -0.03, "mean_absolute_difference_as_percent_of_the_mean_size": 2.7, "mean_absolute_difference_in_changes_between_members_as_percent_of_their_mean_size": 6.7}, "ωB97M-V against r²SCAN+rVV10": {"on_each_member's_sign": {"agree": 3, "disagree": 0}, "on_each_pair's_order": {"agree": 3, "disagree": 0}, "mean_difference": 0.167, "mean_absolute_difference_as_percent_of_the_mean_size": 14.9, "mean_absolute_difference_in_changes_between_members_as_percent_of_their_mean_size": 13.3}, "RPBE against r²SCAN+rVV10": {"on_each_member's_sign": {"agree": 3, "disagree": 0}, "on_each_pair's_order": {"agree": 3, "disagree": 0}, "mean_difference": -0.103, "mean_absolute_difference_as_percent_of_the_mean_size": 9.2, "mean_absolute_difference_in_changes_between_members_as_percent_of_their_mean_size": 5.3}}}, {"quantity": "the saddle's energy from the gas, in eV", "methods_and_checks": ["Plane-wave PAW DFT on slabs in the DFT code, with no zero-point terms. A learned potential proposed the structures, r²SCAN+rVV10 converged them, and any other method is a single point on those. This sort of step missed our check against measurements. Against 4 measured apparent activation energies, of silanes with silica's OH and of water with Al–CH₃, with zero-point terms added, r²SCAN+rVV10 was off by 0.27 eV on average (31% of their mean size), and too low in 2. On the same structures the error was 0.26 eV (30%) in HSE06-D3(BJ), 0.28 eV (33%) in rev-vdW-DF2, 0.48 eV (56%) in RPBE. Of 5 differences over 0.3 eV between those cases, r²SCAN+rVV10 had the right sign in 3, and was off by 0.45 eV (55%) on average. One reference was measured in supercritical CO₂, and one is our slope through two measured rates. No barrier of a metal precursor, or on a nitride, was checked. As a rough test of energies, one molecule's ligand exchanges in r²SCAN+rVV10 released this share of a whole cycle's measured heat, which includes the film's condensation: 72% for Al₂O₃. RPBE has no dispersion term, so can put a state that dispersion binds, as it does a large adsorbed molecule, far too high. The methods' agreement is therefore also counted without it."], "members": [{"member": "Et", "note": "Its own record lists a doubt. It lies at whichever site of one amorphous patch its own search chose, so a difference from another member can be that of their sites.", "r²SCAN+rVV10": 0.36, "HSE06-D3(BJ)": 0.55, "rev-vdW-DF2": 0.48, "RPBE": 0.97, "ωB97M-V": 0.62}, {"member": "Me", "note": "Its own record lists a doubt. It lies at whichever site of one amorphous patch its own search chose, so a difference from another member can be that of their sites.", "r²SCAN+rVV10": 0.39, "HSE06-D3(BJ)": 0.57, "rev-vdW-DF2": 0.54, "RPBE": 1.12, "ωB97M-V": 0.66}, {"member": "NMe₂", "note": "Its own record lists a doubt. It lies at whichever site of one amorphous patch its own search chose, so a difference from another member can be that of their sites.", "r²SCAN+rVV10": 0.0, "HSE06-D3(BJ)": 0.16, "rev-vdW-DF2": 0.09, "RPBE": 0.35, "ωB97M-V": 0.16}], "agreement": {"margin": 0.03, "all methods but RPBE": {"on_each_member's_sign": {"agree": 2, "disagree": 0, "too_close_to_tell": 1}, "on_each_pair's_order": {"agree": 2, "disagree": 0, "too_close_to_tell": 1}}, "all methods": {"on_each_member's_sign": {"agree": 2, "disagree": 0, "too_close_to_tell": 1}, "on_each_pair's_order": {"agree": 2, "disagree": 0, "too_close_to_tell": 1}}, "HSE06-D3(BJ) against r²SCAN+rVV10": {"on_each_member's_sign": {"agree": 2, "disagree": 0, "too_close_to_tell": 1}, "on_each_pair's_order": {"agree": 2, "disagree": 0, "too_close_to_tell": 1}, "mean_difference": 0.177, "mean_absolute_difference_as_percent_of_the_mean_size": 70.7, "mean_absolute_difference_in_changes_between_members_as_percent_of_their_mean_size": 7.7}, "rev-vdW-DF2 against r²SCAN+rVV10": {"on_each_member's_sign": {"agree": 2, "disagree": 0, "too_close_to_tell": 1}, "on_each_pair's_order": {"agree": 2, "disagree": 0, "too_close_to_tell": 1}, "mean_difference": 0.12, "mean_absolute_difference_as_percent_of_the_mean_size": 48.0, "mean_absolute_difference_in_changes_between_members_as_percent_of_their_mean_size": 15.4}, "ωB97M-V against r²SCAN+rVV10": {"on_each_member's_sign": {"agree": 2, "disagree": 0, "too_close_to_tell": 1}, "on_each_pair's_order": {"agree": 2, "disagree": 0, "too_close_to_tell": 1}, "mean_difference": 0.23, "mean_absolute_difference_as_percent_of_the_mean_size": 92.0, "mean_absolute_difference_in_changes_between_members_as_percent_of_their_mean_size": 28.2}, "RPBE against r²SCAN+rVV10": {"on_each_member's_sign": {"agree": 2, "disagree": 0, "too_close_to_tell": 1}, "on_each_pair's_order": {"agree": 2, "disagree": 0, "too_close_to_tell": 1}, "mean_difference": 0.563, "mean_absolute_difference_as_percent_of_the_mean_size": 225.3, "mean_absolute_difference_in_changes_between_members_as_percent_of_their_mean_size": 97.4}}}, {"quantity": "the adsorption energy, in eV", "methods_and_checks": ["Plane-wave PAW DFT on slabs in the DFT code, with no zero-point terms. A learned potential proposed the structures, r²SCAN+rVV10 converged them, and any other method is a single point on those. This sort of step missed our check against measurements. Against 4 measured apparent activation energies, of silanes with silica's OH and of water with Al–CH₃, with zero-point terms added, r²SCAN+rVV10 was off by 0.27 eV on average (31% of their mean size), and too low in 2. On the same structures the error was 0.26 eV (30%) in HSE06-D3(BJ), 0.28 eV (33%) in rev-vdW-DF2, 0.48 eV (56%) in RPBE. Of 5 differences over 0.3 eV between those cases, r²SCAN+rVV10 had the right sign in 3, and was off by 0.45 eV (55%) on average. One reference was measured in supercritical CO₂, and one is our slope through two measured rates. No barrier of a metal precursor, or on a nitride, was checked. As a rough test of energies, one molecule's ligand exchanges in r²SCAN+rVV10 released this share of a whole cycle's measured heat, which includes the film's condensation: 72% for Al₂O₃. RPBE has no dispersion term, so can put a state that dispersion binds, as it does a large adsorbed molecule, far too high. The methods' agreement is therefore also counted without it."], "members": [{"member": "Et", "note": "Its own record lists a doubt. In its adsorbed state a bond of the surface's own has already changed. It lies at whichever site of one amorphous patch its own search chose, so a difference from another member can be that of their sites.", "r²SCAN+rVV10": -0.89, "HSE06-D3(BJ)": -0.8, "rev-vdW-DF2": -0.73, "RPBE": -0.2, "ωB97M-V": -0.83}, {"member": "Me", "note": "Its own record lists a doubt. It lies at whichever site of one amorphous patch its own search chose, so a difference from another member can be that of their sites.", "r²SCAN+rVV10": -1.04, "HSE06-D3(BJ)": -0.91, "rev-vdW-DF2": -0.85, "RPBE": -0.2, "ωB97M-V": -0.94}, {"member": "NMe₂", "note": "Its own record lists a doubt. It lies at whichever site of one amorphous patch its own search chose, so a difference from another member can be that of their sites.", "r²SCAN+rVV10": -0.68, "HSE06-D3(BJ)": -0.62, "rev-vdW-DF2": -0.58, "RPBE": -0.22, "ωB97M-V": -0.63}], "agreement": {"margin": 0.03, "all methods but RPBE": {"on_each_member's_sign": {"agree": 3, "disagree": 0}, "on_each_pair's_order": {"agree": 3, "disagree": 0}}, "all methods": {"on_each_member's_sign": {"agree": 3, "disagree": 0}, "on_each_pair's_order": {"agree": 0, "disagree": 0, "too_close_to_tell": 3}}, "HSE06-D3(BJ) against r²SCAN+rVV10": {"on_each_member's_sign": {"agree": 3, "disagree": 0}, "on_each_pair's_order": {"agree": 3, "disagree": 0}, "mean_difference": 0.0933, "mean_absolute_difference_as_percent_of_the_mean_size": 10.7, "mean_absolute_difference_in_changes_between_members_as_percent_of_their_mean_size": 19.4}, "rev-vdW-DF2 against r²SCAN+rVV10": {"on_each_member's_sign": {"agree": 3, "disagree": 0}, "on_each_pair's_order": {"agree": 3, "disagree": 0}, "mean_difference": 0.15, "mean_absolute_difference_as_percent_of_the_mean_size": 17.2, "mean_absolute_difference_in_changes_between_members_as_percent_of_their_mean_size": 25.0}, "ωB97M-V against r²SCAN+rVV10": {"on_each_member's_sign": {"agree": 3, "disagree": 0}, "on_each_pair's_order": {"agree": 3, "disagree": 0}, "mean_difference": 0.07, "mean_absolute_difference_as_percent_of_the_mean_size": 8.0, "mean_absolute_difference_in_changes_between_members_as_percent_of_their_mean_size": 13.9}, "RPBE against r²SCAN+rVV10": {"on_each_member's_sign": {"agree": 3, "disagree": 0}, "on_each_pair's_order": {"agree": 0, "disagree": 0, "too_close_to_tell": 3}, "mean_difference": 0.663, "mean_absolute_difference_as_percent_of_the_mean_size": 76.2, "mean_absolute_difference_in_changes_between_members_as_percent_of_their_mean_size": 105.6}}}, {"quantity": "the reaction energy, in eV", "methods_and_checks": ["Plane-wave PAW DFT on slabs in the DFT code, with no zero-point terms. A learned potential proposed the structures, r²SCAN+rVV10 converged them, and any other method is a single point on those. This sort of step missed our check against measurements. Against 4 measured apparent activation energies, of silanes with silica's OH and of water with Al–CH₃, with zero-point terms added, r²SCAN+rVV10 was off by 0.27 eV on average (31% of their mean size), and too low in 2. On the same structures the error was 0.26 eV (30%) in HSE06-D3(BJ), 0.28 eV (33%) in rev-vdW-DF2, 0.48 eV (56%) in RPBE. Of 5 differences over 0.3 eV between those cases, r²SCAN+rVV10 had the right sign in 3, and was off by 0.45 eV (55%) on average. One reference was measured in supercritical CO₂, and one is our slope through two measured rates. No barrier of a metal precursor, or on a nitride, was checked. As a rough test of energies, one molecule's ligand exchanges in r²SCAN+rVV10 released this share of a whole cycle's measured heat, which includes the film's condensation: 72% for Al₂O₃. RPBE has no dispersion term, so can put a state that dispersion binds, as it does a large adsorbed molecule, far too high. The methods' agreement is therefore also counted without it."], "members": [{"member": "Et", "note": "Its own record lists a doubt. It lies at whichever site of one amorphous patch its own search chose, so a difference from another member can be that of their sites.", "r²SCAN+rVV10": -1.24, "HSE06-D3(BJ)": -1.07, "rev-vdW-DF2": -1.15, "RPBE": -1.35, "ωB97M-V": -1.09}, {"member": "Me", "note": "Its own record lists a doubt. It lies at whichever site of one amorphous patch its own search chose, so a difference from another member can be that of their sites.", "r²SCAN+rVV10": -1.33, "HSE06-D3(BJ)": -1.12, "rev-vdW-DF2": -1.22, "RPBE": -1.12, "ωB97M-V": -1.28}, {"member": "NMe₂", "note": "Its own record lists a doubt. It lies at whichever site of one amorphous patch its own search chose, so a difference from another member can be that of their sites.", "r²SCAN+rVV10": -0.39, "HSE06-D3(BJ)": -0.34, "rev-vdW-DF2": -0.36, "RPBE": -0.82, "ωB97M-V": -0.36}], "agreement": {"margin": 0.03, "all methods but RPBE": {"on_each_member's_sign": {"agree": 3, "disagree": 0}, "on_each_pair's_order": {"agree": 3, "disagree": 0}}, "all methods": {"on_each_member's_sign": {"agree": 3, "disagree": 0}, "on_each_pair's_order": {"agree": 2, "disagree": 1}}, "HSE06-D3(BJ) against r²SCAN+rVV10": {"on_each_member's_sign": {"agree": 3, "disagree": 0}, "on_each_pair's_order": {"agree": 3, "disagree": 0}, "mean_difference": 0.143, "mean_absolute_difference_as_percent_of_the_mean_size": 14.5, "mean_absolute_difference_in_changes_between_members_as_percent_of_their_mean_size": 17.0}, "rev-vdW-DF2 against r²SCAN+rVV10": {"on_each_member's_sign": {"agree": 3, "disagree": 0}, "on_each_pair's_order": {"agree": 3, "disagree": 0}, "mean_difference": 0.0767, "mean_absolute_difference_as_percent_of_the_mean_size": 7.8, "mean_absolute_difference_in_changes_between_members_as_percent_of_their_mean_size": 8.5}, "ωB97M-V against r²SCAN+rVV10": {"on_each_member's_sign": {"agree": 3, "disagree": 0}, "on_each_pair's_order": {"agree": 3, "disagree": 0}, "mean_difference": 0.0767, "mean_absolute_difference_as_percent_of_the_mean_size": 7.8, "mean_absolute_difference_in_changes_between_members_as_percent_of_their_mean_size": 12.8}, "RPBE against r²SCAN+rVV10": {"on_each_member's_sign": {"agree": 3, "disagree": 0}, "on_each_pair's_order": {"agree": 2, "disagree": 1}, "mean_difference": -0.11, "mean_absolute_difference_as_percent_of_the_mean_size": 25.3, "mean_absolute_difference_in_changes_between_members_as_percent_of_their_mean_size": 68.1}}}]}